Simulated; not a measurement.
{"formula": "Ba3AlAs3", "space_group": "Cmce", "property": "band gap", "method": {"name": "HSE06, without phonons or spin–orbit coupling, but for the values that name the coupling", "program": "dft", "known_error": "In our tests on 150 semiconductors to which it gave 1 to 4 eV, HSE06 missed the measured gap by 0.3 eV on average, and was up to about 1 eV too narrow in ionic ones."}, "notes": ["Coordinates of k are in the reciprocal axes of the conventional cell."], "caution": "The crystal's structure or ground state is in some doubt; see the notes after the results.", "values": {"band_gap_eV": 1.25, "gap_type": "indirect", "valence_top_at": "zone-boundary point k = (1, 0, 0)", "conduction_bottom_at": "Γ", "least_direct_gap_eV": 1.29, "least_direct_gap_at": "Γ", "band_gap_with_spin_orbit_eV": 1.22}, "structure": {"cell": {"a": 19.843, "b": 6.876, "c": 13.301}, "sites": [["Ba", "8f", 0, 0.1682, 0.1538], ["Ba", "16g", 0.1756, 0.1862, 0.87], ["Al", "8d", 0.4173, 0, 0], ["As", "8f", 0, 0.2043, 0.4046], ["As", "16g", 0.1564, 0.19, 0.6181]], "relaxed_in": "r²SCAN+rVV10", "starting_structure": "a measured one from the Crystallography Open Database"}, "ground_state": {"method": "r²SCAN+rVV10", "program": "dft", "energy_above_hull_meV_per_atom": 0, "band_gap_eV": 0.9, "magnetic_order": "none"}, "notes_on_the_results": {"notes": ["The gap with spin–orbit coupling is HSE06's, less the 0.03 eV that the coupling takes from the gap in r²SCAN on this structure.", "The remaining notes are on the crystal's structure and ground state.", "Learned potentials relaxed some other structures of this formula and put them higher, and DFT didn't calculate them, so one may still be lower."]}, "run_times": {"this_property": ["HSE06 single point with band energies (28 atoms, 12 k-points, bands at 3 k-points): 47 s on 32 vCPUs (AMD EPYC).", "r²SCAN single point (28 atoms, 12 k-points): 23 s on 4 vCPUs (AMD EPYC).", "r²SCAN single point (28 atoms, 48 k-points): 19 s on 16 vCPUs (AMD EPYC).", "r²SCAN single point with band energies, 2 runs (28 atoms, 45 k-points): 15 s (bands at 8 k-points) and 40 s (bands at 49 k-points) on 16 vCPUs (AMD EPYC).", "r²SCAN+SOC single point with band energies (28 atoms, 16 k-points, with a search for the band edges over many further k-points): 71 s on 16 vCPUs (AMD EPYC).", "Together these used 65 vCPU-minutes.", "Of these, the runs added for a study of the band edges with spin–orbit coupling (methods run: r²SCAN, r²SCAN+SOC) used 40 vCPU-minutes.", "A calculation may also rest on runs that weren't added for it."]}}